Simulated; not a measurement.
{"formula": "Cu3O2F2", "space_group": "P2_1/c", "property": "Bader charges", "method": {"name": "r²SCAN+U (U = 3 eV on Cu), with Bader's analysis of the density", "program": "our DFT code", "known_error": "In our tests on over 100 crystals, our DFT code's and VASP's mean charges of an element differed by 0.01 e in the median, and by about 0.3 e at most, in perchlorates, where our DFT code's match a calculation with all the electrons."}, "notes": ["A Bader charge is not an oxidation state: in a salt it's usually smaller, and in an alloy it also counts how the atoms share the space.", "Our own script averages the atoms' charges, and gives any maximum of the density on a bond between two like atoms of a non-metal or metalloid to those atoms.", "The remaining notes are on the crystal's structure and ground state.", "In our tests on ten oxides and oxychlorides of divalent Cu, the gap in r²SCAN with a U missed measured ones by 0.4 eV on average, and was from 1.0 too narrow to 0.4 too wide.", "r²SCAN+U can choose the wrong magnetic order, or give one to a crystal that really has none."], "values": {"mean_charges_e": {"Cu": 1.26, "O": -1.13, "F": -0.76}, "mean_basin_volumes_Å3": {"Cu": 10.1, "O": 11.7, "F": 13.1}}, "structure": {"cell": {"a": 5.599, "b": 6.041, "c": 5.28, "beta": 116.44}, "sites": [["Cu", "2a", 0, 0, 0], ["Cu", "4e", 0.4633, 0.1157, 0.7507], ["O", "4e", 0.3183, 0.1275, 0.0256], ["F", "4e", 0.2304, 0.621, 0.8777]], "relaxed_in": "r²SCAN+U (U = 3 eV on Cu)", "starting_structure": "a calculated one from the Materials Project"}, "ground_state": {"method": "r²SCAN+U", "program": "our DFT code", "energy_above_hull_meV_per_atom": 33, "magnetic_order": "antiferromagnetic"}, "run_times": {"this_property": ["Our DFT code, r²SCAN+U single point with Bader charges (28 atoms, 120 k-points, spin-polarised): 67 s on 16 vCPUs (AMD EPYC)."]}}